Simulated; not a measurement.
{"formula": "CsTmZnTe3", "space_group": "Cmcm", "property": "relaxed structure and ground state", "method": {"name": "revPBE", "program": "our DFT code", "in_general": "The crystal is relaxed with density functional theory in our DFT code, a plane-wave PAW code, using revPBE, a GGA functional, with spin. DFT starts from a learned potential's guess (PET-MAD or PET-OMat) where that lies near the starting structure, and from the starting structure too where the guess goes far. A few collinear magnetic orders are tried wherever a moment survives, and the relaxation keeps the starting symmetry unless such an order lowers it. All this is at 0 K, for perfectly ordered crystals, without zero-point energy, spin–orbit coupling, a Hubbard U or long-range dispersion forces.", "caveats": ["Holding 4f in the core can leave false steps in formation energy against La and Lu, which keep it in the valence. We haven't measured them in revPBE. A frozen 4f shell overstates the lanthanides' contraction. In our r²SCAN tests against measured cells, insulators' volumes were typically 2% too large with Pr or Nd and 1 to 2% too small with Dy to Tm, against 0.5% too large with Y, La or Lu.", "Spin–orbit coupling, which is left out, may narrow this gap. In our tests on 257 tellurides, pooled over methods from PBE and r²SCAN to hybrids and G₀W₀, it took 0.2 eV off the gap in the median, and up to 0.6.", "Our PAW files hold the 4f electrons of Tm in the core, as those of a trivalent ion, so its 4f moments and levels are left out unless a method treats that shell by name."]}, "notes": ["Tm is calculated as trivalent, with its 4f electrons held in the core, so their moment and levels are left out. Its PAW file is pslibrary's, regenerated by Quantum ESPRESSO 7.5's atomic code with an added f projector that was set by agreement with VASP.", "Holding 4f in the core can leave false steps in formation energy against La and Lu, which keep it in the valence. We haven't measured them in revPBE. A frozen 4f shell overstates the lanthanides' contraction. In our r²SCAN tests against measured cells, insulators' volumes were typically 2% too large with Pr or Nd and 1 to 2% too small with Dy to Tm, against 0.5% too large with Y, La or Lu."], "values": {"volume_Å3_per_atom": 39.05, "density_g_per_cm3": 5.32, "formation_energy_eV_per_atom": -1.106, "band_gap_eV": 1.51, "least_direct_gap_eV": 1.51, "magnetic_order_without_4f_moments": "none"}, "structure": {"cell": {"a": 4.465, "b": 17.811, "c": 11.787}, "sites": [["Cs", "4c", 0, 0.2502, 0.25], ["Tm", "4a", 0, 0, 0], ["Zn", "4c", 0, 0.5338, 0.25], ["Te", "4c", 0, 0.9408, 0.25], ["Te", "8f", 0, 0.3864, 0.5578]], "relaxed_in": "revPBE", "starting_structure": "a measured one from the Crystallography Open Database", "before_relaxation": {"space_group": "Cmcm", "cell": {"a": 4.347, "b": 16.712, "c": 11.516}, "sites": [["Cs", "4c", 0, 0.2551, 0.25], ["Tm", "4a", 0, 0, 0], ["Zn", "4c", 0, 0.5396, 0.25], ["Te", "4c", 0, 0.9411, 0.25], ["Te", "8f", 0, 0.3784, 0.5545]]}}, "measured": ["Measured at 153 K: a = 4.347 Å, b = 16.712 Å and c = 11.516 Å (Yao et al., Inorganic Chemistry, 2004; COD 4312037). The relaxed volume is 12.1% larger. In the measured cell, the relaxed fractional coordinates put every atom within 0.14 Å of its measured place."], "notes_on_the_results": {"notes": ["Relaxed CsTmZnTe₃: space group Cmcm, 12 atoms in the primitive cell, 39.05 Å³ per atom, 5.32 g/cm³", "Neighbours: Cs has 8 Te (4 at 4.00, 2 at 4.06 and 2 at 4.36 Å). Tm has 6 Te (4 at 3.09 and 2 at 3.13 Å) [TmTe₆ octahedron]. Zn has 4 Te (2 at 2.67 and 2 at 2.78 Å) [ZnTe₄ tetrahedron, angles 107 to 116°]. Te1 has 2 Zn at 2.78 Å (107° apart), 2 Tm at 3.13 Å and 2 Cs at 4.06 Å. Te2 has 1 Zn at 2.67 Å, 2 Tm at 3.09 Å and 3 Cs (2 at 4.00 and 1 at 4.36 Å). The shortest Tm–Zn distance is 3.75 Å.", "Formation energy: −1.106 eV per atom, from bcc Cs (space group Im-3m), hcp Tm (space group P6_3/mmc), hcp Zn (space group P6_3/mmc) and trigonal Te (space group P3_121).", "Magnetism: no moments survive from a start with parallel spins. Tm's 4f moment is left out, since its 4f electrons are held in the core.", "Band gap (revPBE): 1.51 eV, direct, at Γ. Spin–orbit coupling, which is left out, may narrow this gap. In our tests on 257 tellurides, pooled over methods from PBE and r²SCAN to hybrids and G₀W₀, it took 0.2 eV off the gap in the median, and up to 0.6."]}, "run_times": {"this_calculation": ["Our DFT code, revPBE single point (12 atoms, 24 k-points, spin-polarised): 32 s on 4 vCPUs (Intel Xeon).", "Our DFT code, revPBE relaxation (12 atoms, 24 k-points, 13 steps): 1.9 min on 4 vCPUs (Intel Xeon).", "Our DFT code, revPBE relaxation (12 atoms, 120 k-points, 2 steps): 10 s on 16 vCPUs (AMD EPYC).", "Our DFT code, revPBE single point with band energies, 2 runs (12 atoms, 24 k-points): 10 s (bands at 4 k-points) and 33 s (bands at 48 k-points) on 4 vCPUs (Intel Xeon).", "Together these used 15 vCPU-minutes."]}}